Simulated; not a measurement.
{"material": "amorphous Si₁₅Se₈₅", "family": "infrared chalcogenide glasses", "design": {"base": "Se", "second": "Si", "second_percent": 15, "third": null, "third_percent": 0, "fourth": null, "fourth_percent": 0}, "nominal_atomic_percent": {"Se": 85.0, "Si": 15.0}, "method": "A learned potential (a NEP) cooled 6 melts of about 100 atoms (starting temperature 1200 K) at 0.7 K/ps, under 0.3 GPa, and another, PET-MAD, annealed them. r²SCAN+rVV10 then relaxed each glass's atoms and volume at 0 K. The melts were cooled under a load, which was chosen to bring six trial glasses near their measured densities. So fast a quench leaves more disorder than a real glass has, and the composition may really crystallise or unmix. VASP then calculated the cells in r²SCAN+rVV10 at one k-point, without spin. A cell counts as relaxed if no force is over 0.15 eV/Å. A learned potential proposes how the ions follow a strain or a field, and directions in which it slides are pinned. That can leave one cell's modulus a fifth too high. The moduli are Voigt's averages, an upper bound. Neighbours are counted within 0.4 Å of the sum of their covalent radii but not across four-membered rings, and their means are over the atoms. The mean bond length averages each kind of bond's median. The formation energy is from the elements' crystals and molecules, whose runs had their own cutoff and k-meshes, with no correction. The electrons' responses are plain r²SCAN's. The spectrum is of independent electrons on a finer mesh, with the empty bands raised by HSE06's shift. Tauc's line is fitted where α is 100,000 to 400,000 per cm. The index is at 1550 nm, from that spectrum alone. The index leaves out the defects' absorption, below the Tauc gap or under 0.25 eV in r²SCAN. A nearly gapless cell's index can be a fifth from the others'.", "check_against_measurements": {"summary": "Against measurements on chalcogenide films and glasses, this method's mean error, and its root-mean-square error in a change, were: density 3% low and 4% (32 cases, and 1 with no value); Young's modulus 14% low and 20% (32 cases); index 7% high and 11% (18 cases); dielectric constant κ 4% high and 24% (8 cases, and 2 with no value); Tauc gap 22% low and 29% (27 cases). Over amorphous materials of all sorts, they were 1% high and 2% for 50 bond lengths, and 1% high and 13% for 53 coordination numbers. Between like materials the Tauc gap did no better than predicting no change. There were too few cases to judge dielectric constant κ. No formation energy or thermal conductivity was compared.", "properties": {"density": {"bar": "met", "least_change_taken_as_resolved": "10%"}, "Young's modulus": {"bar": "missed, with an error in a change of 20%, against a bar of 13% and 44% for predicting no change", "least_change_taken_as_resolved": "22%"}, "refractive index": {"bar": "missed, with an error in a change of 11%, against a bar of 3.5% and 22% for predicting no change", "least_change_taken_as_resolved": "13%"}, "mean bond length": {"bar": "missed, with an error in a change of 2.7% among films, against a bar of 2% and 22% for predicting no change", "least_change_taken_as_resolved": "4%"}, "mean coordination number": {"bar": "missed, with an error in a change of 13% (15% among films), against a bar of 10% and 69% for predicting no change", "least_change_taken_as_resolved": "17%"}}, "failed": {"Tauc gap, between like materials": "an error in a change of 29%, against a bar of 9% and 24% for predicting no change"}}, "remarks": ["Tauc's line is fitted to the cells' mean r²SCAN spectrum of independent electrons, raised by that much, where α is 100,000 to 400,000 cm⁻¹."], "density_g_per_cm3": {"mean": 3.789, "standard_error": 0.027, "cells": 6}, "youngs_modulus_gpa": {"mean": 11.345, "standard_error": 0.211, "cells": 5}, "refractive_index": {"mean": 2.357, "standard_error": 0.025, "cells": 4}, "static_dielectric_constant": {"mean": 6.861, "standard_error": 0.346, "cells": 3}, "tauc_gap_ev": {"mean": 1.682, "standard_error": 0.027, "cells": 4}, "mean_coordination": {"mean": 2.3, "standard_error": 0.0, "cells": 6}, "mean_bond_length_angstrom": {"mean": 2.324, "standard_error": 0.001, "cells": 6}, "formation_energy_ev_per_atom": {"mean": -0.135, "standard_error": 0.001, "cells": 6}, "reuss_lower_bound_on_youngs_modulus_gpa": 9.292, "neighbours": {"Se": {"Se": {"number": 1.294, "median_distance_angstrom": 2.363}, "Si": {"number": 0.706, "median_distance_angstrom": 2.289}}, "Si": {"Se": {"number": 4.0, "median_distance_angstrom": 2.289}}}, "spectrum": {"note": "Near and below the gap it includes the defect states that so fast a quench leaves.", "photon_energy_ev": [0.7, 1.2, 1.7, 2.2, 2.7, 3.2, 3.7, 4.2, 4.7], "epsilon_2": [0.0, 0.0, 0.193, 0.596, 2.521, 4.175, 5.101, 5.605, 5.32]}, "notes_on_the_results": {"remarks": ["Cell 2 gave no response to a field. The electrons didn't reach self-consistency.", "Cell 6 gave no elastic constants. They came out unstable, which this method's noise can cause.", "HSE06's highest filled and lowest empty levels at Γ, which may be a defect's, lie 2.00, 2.17, 1.20, 2.05 eV apart in the cells. It puts the six levels on each side of the gap 0.65 eV further apart, on average, than r²SCAN does.", "The cells' own indices are 2.348, 2.340, 2.428, 2.310, and those cells' mean density is 3.807 g/cm³."]}, "run_times": ["melt and quench on a learned NEP in LAMMPS, and an anneal on PET-MAD-S 1.6, 6 runs (100 atoms): 1,181 to 1,226 s each on 4 vCPUs (AMD EPYC).", "r²SCAN+rVV10 relaxation in VASP, 6 runs (100 atoms): 349 to 1,732 s each on 16 vCPUs (AMD EPYC, Intel Xeon).", "r²SCAN response to a field in VASP, 3 runs (100 atoms): 1,344 to 3,631 s each on 16 vCPUs (AMD EPYC, Intel Xeon).", "r²SCAN+rVV10 force constants in VASP, 3 runs (100 atoms): 636 to 708 s each on 16 vCPUs (AMD EPYC).", "r²SCAN+rVV10 elastic constants in VASP, 5 runs (100 atoms): 890 to 1,360 s each on 16 vCPUs (AMD EPYC, Intel Xeon).", "HSE06 levels in VASP, 4 runs (100 atoms): 193 to 267 s each on 16 vCPUs (AMD EPYC, Intel Xeon).", "r²SCAN optical spectrum in VASP, 4 runs (100 atoms): 373 to 891 s each on 16 vCPUs (AMD EPYC, Intel Xeon).", "r²SCAN response to a field in VASP, with no result: 6,404 s on 16 vCPUs (AMD EPYC).", "r²SCAN+rVV10 elastic constants in VASP, with no result: 1,311 s on 16 vCPUs (AMD EPYC)."]}